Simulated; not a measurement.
{"formula": "Gd3Sn7", "space_group": "Cmmm", "property": "surface energy and work function", "of": {"face": "(0 0 1)", "terminations": ["GdSn4, with Gd2Sn3 at 2.23 Å beneath it as cut", "Gd2Sn3, with GdSn4 at 2.23 Å beneath it as cut"]}, "method": {"name": "r²SCAN on a slab", "program": "dft", "known_error": "In our r²SCAN tests on four faces of Fe and Ni, work functions were 0.25 to 1.0 eV too low, and Fe's mean surface energy matched measurement; other magnets' are untested."}, "notes": ["The slab was started in the crystal's magnetic order, and no other was tried at the face.", "The surface stress is rough: in our test on one face of a metal, it went from 0.8 to 1.9 N/m with the mesh and the thickness.", "The moments are sizes, for each element's outermost atoms, however deep those lie. Each is within a sphere whose radius is about 0.4 of its atom's shortest bond, so a change in that bond at the face changes the value by that alone.", "The cut breaks 20.3 Gd–Sn (3.13 to 3.48 Å) and 10.1 Sn–Sn (3.13 to 3.41 Å) bonds per nm², for the two new faces together.", "The slab's two sides differ, so its energy and stress are their means, and any pair of numbers is in the order of the terminations.", "The slab is bare and stoichiometric. A learned potential (PET-OMat, with Tb for Gd) chose its cut and starting positions, from which r²SCAN relaxed it, with its middle held. A reconstruction may have been missed, and no other thickness was tried.", "The values leave out spin–orbit coupling.", "The remaining notes are on the crystal's structure and ground state.", "r²SCAN can choose the wrong magnetic order in a metal."], "values": {"mean_surface_energy_J_per_m2": 0.91, "work_function_eV": [4.14, 3.71], "mean_tensile_surface_stress_averaged_over_directions_N_per_m": 1.2, "outer_atoms_move_out_from_slab_middle_A": [{"Gd": -0.06, "Sn": 0.02}, {"Gd": -0.11, "Sn": {"least": 0.05, "greatest": 0.23}}], "moment_within_spheres_of_topmost_atoms_μB": [{"Gd": 7.15}, {"Gd": 7.24}], "their_moment_within_spheres_in_the_crystal_μB": [{"Gd": 7.15}, {"Gd": 7.17}]}, "structure": {"cell": {"a": 4.4, "b": 26.92, "c": 4.454}, "sites": [["Gd", "2a", 0, 0, 0], ["Gd", "4j", 0, 0.3128, 0.5], ["Sn", "2c", 0.5, 0, 0.5], ["Sn", "4i", 0, 0.2133, 0], ["Sn", "4i", 0, 0.4039, 0], ["Sn", "4j", 0, 0.0948, 0.5]], "relaxed_in": "r²SCAN", "starting_structure": "a measured one from the Crystallography Open Database", "slab": {"atoms": 60, "thickness_A": 13.4, "surface_cell": {"a": 8.8, "b": 13.64, "gamma": 80.7}}}, "ground_state": {"method": "r²SCAN", "program": "dft", "energy_above_hull_meV_per_atom": 7, "magnetic_order": "antiferromagnetic"}, "run_times": {"this_property": ["The learned potential PET-OMat, first guess at the structure, which DFT may not use (20 atoms): 10 s on 4 vCPUs (AMD EPYC).", "The learned potential PET-OMat, screening and relaxations of candidate slabs, 3 runs (at most 96 atoms): from 44 s (1 face) to 3.4 min (12 faces) on 16 vCPUs (AMD EPYC), summing to 5.4 min.", "r²SCAN relaxation in a fixed cell, 4 runs (spin-polarised, cell with vacuum): from 64 s (20 atoms, 45 k-points, 5 steps) to 6.5 min (60 atoms, 15 k-points, 6 steps) on 16 vCPUs (AMD EPYC), summing to 17 min.", "r²SCAN relaxation in a fixed cell (80 atoms, 15 k-points, spin-polarised, cell with vacuum, 6 steps): 7.4 min on 32 vCPUs (AMD EPYC).", "r²SCAN single point, 8 runs (spin-polarised): from 55 s (20 atoms, 91 k-points, cell with vacuum) to 9.2 min (60 atoms, 28 k-points, cell with vacuum) on 16 vCPUs, summing to 31 min.", "r²SCAN single point (80 atoms, 28 k-points, spin-polarised, cell with vacuum): 8.2 min on 32 vCPUs (Intel Xeon).", "Together these used 22 vCPU-hours.", "These runs were for 5 cuts of its faces together."]}}